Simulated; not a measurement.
{"series": "TaCl5*, on the clean faces of conductors", "what_changes": "the face", "about": "These values are gathered from the members' own records, and the series may have further members that aren't given here. A pair of members is compared in the methods that have both. The methods disagree on it if two put it in opposite orders, each by more than any stated margin, and it's otherwise too close to tell if one is within that margin. Signs are counted likewise. A percentage is null where the mean size is within the margin. Agreement between methods doesn't show that they're right.", "quantities": [{"quantity": "the energy of TaCl5(g) → TaCl5*, in eV", "methods_and_checks": ["Plane-wave PAW DFT. rev-vdW-DF2 made the structures and vibrations, from starts that learned potentials proposed, and r²SCAN+rVV10, optB88-vdW and RPBE are single points on those structures. optB88-vdW is close kin to rev-vdW-DF2, so their agreement shows little, and RPBE has no dispersion, so it binds large fragments too weakly. A star marks what is adsorbed. Each fragment is alone in its cell on a clean face, where a film that grows is crowded and rough. Energies are electronic, with no zero-point energy unless they say so. Against 9 binding energies of H, O and small molecules on Ru, Rh and Ir, derived from measurements, the mean absolute error was 0.33 eV (29% of the mean size) in rev-vdW-DF2, 0.49 (43%) in r²SCAN+rVV10, 0.33 (29%) in optB88-vdW and 0.29 (25%) in RPBE. In rev-vdW-DF2, all of them were too strong. RPBE's error is mostly that of NH₃ and two alkanes, which it binds too weakly or not at all. In rev-vdW-DF2, 7 differences between them of over 0.2 eV (0.61 on average) were 25% off, and 100% had the right sign. So rev-vdW-DF2 missed our pass mark (0.2 eV and 25%, with differences under 50% off and 85% right in sign). Trends between faces are barely tested. No measured case had a halogen, a precursor or a large ligand, or was on Mo or a compound. In all 26 whole reactions that were checked against tabulated enthalpies (of metal halides, carbonyls and RuO₄), all four methods put the way from the gaseous precursor to the film too far uphill, by a mean 1.6 to 1.9 eV a molecule (47% to 57% of the mean size). Their spread doesn't show this error, and how it's shared among the steps is unknown."], "members": [{"member": "Al₃Ta(110)", "rev-vdW-DF2": -2.3, "r²SCAN+rVV10": -2.57, "optB88-vdW": -2.33, "RPBE": -0.93}, {"member": "TaSi₂(10-12)", "rev-vdW-DF2": -1.81, "r²SCAN+rVV10": -1.86, "optB88-vdW": -1.66, "RPBE": -0.06}, {"member": "ε-TaN(10-11)", "rev-vdW-DF2": -4.15, "r²SCAN+rVV10": -4.55, "optB88-vdW": -4.25, "RPBE": -2.21}], "agreement": {"margin": 0.05, "all methods but RPBE": {"on_each_member's_sign": {"agree": 3, "disagree": 0}, "on_each_pair's_order": {"agree": 3, "disagree": 0}}, "all methods": {"on_each_member's_sign": {"agree": 3, "disagree": 0}, "on_each_pair's_order": {"agree": 3, "disagree": 0}}, "r²SCAN+rVV10 against rev-vdW-DF2": {"on_each_member's_sign": {"agree": 3, "disagree": 0}, "on_each_pair's_order": {"agree": 3, "disagree": 0}, "mean_difference": -0.24, "mean_absolute_difference_as_percent_of_the_mean_size": 8.7, "mean_absolute_difference_in_changes_between_members_as_percent_of_their_mean_size": 15.0}, "optB88-vdW against rev-vdW-DF2": {"on_each_member's_sign": {"agree": 3, "disagree": 0}, "on_each_pair's_order": {"agree": 3, "disagree": 0}, "mean_difference": 0.00667, "mean_absolute_difference_as_percent_of_the_mean_size": 3.4, "mean_absolute_difference_in_changes_between_members_as_percent_of_their_mean_size": 10.7}, "RPBE against rev-vdW-DF2": {"on_each_member's_sign": {"agree": 3, "disagree": 0}, "on_each_pair's_order": {"agree": 3, "disagree": 0}, "mean_difference": 1.69, "mean_absolute_difference_as_percent_of_the_mean_size": 61.3, "mean_absolute_difference_in_changes_between_members_as_percent_of_their_mean_size": 24.4}}}]}